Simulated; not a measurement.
{"series": "Ru(CH3C(CH)CHC(CH2)CH3)(EtCp)* → Ru(EtCp)* + CH3C(CH)CHC(CH2)CH3* (EtCp is ethylcyclopentadienyl, C7H9), on the clean faces of conductors", "what_changes": "the face", "about": "These values are gathered from the members' own records, and the series may have further members that aren't given here. A pair of members is compared in the methods that have both. The methods disagree on it if two put it in opposite orders, each by more than any stated margin, and it's otherwise too close to tell if one is within that margin. Signs are counted likewise. A percentage is null where the mean size is within the margin. Agreement between methods doesn't show that they're right.", "quantities": [{"quantity": "the reaction's energy, in eV", "methods_and_checks": ["Plane-wave PAW DFT. rev-vdW-DF2 made the structures and vibrations, from starts that learned potentials proposed, and r²SCAN+rVV10, optB88-vdW and RPBE are single points on those structures. optB88-vdW is close kin to rev-vdW-DF2, so their agreement shows little, and RPBE has no dispersion, so it binds large fragments too weakly. A star marks what is adsorbed. Each fragment is alone in its cell on a clean face, where a film that grows is crowded and rough. Energies are electronic, with no zero-point energy unless they say so. Against 9 binding energies of H, O and small molecules on Ru, Rh and Ir, derived from measurements, the mean absolute error was 0.33 eV (29% of the mean size) in rev-vdW-DF2, 0.49 (43%) in r²SCAN+rVV10, 0.33 (29%) in optB88-vdW and 0.29 (25%) in RPBE. In rev-vdW-DF2, all of them were too strong. RPBE's error is mostly that of NH₃ and two alkanes, which it binds too weakly or not at all. In rev-vdW-DF2, 7 differences between them of over 0.2 eV (0.61 on average) were 25% off, and 100% had the right sign. So rev-vdW-DF2 missed our pass mark (0.2 eV and 25%, with differences under 50% off and 85% right in sign). Trends between faces are barely tested. No measured case had a halogen, a precursor or a large ligand, or was on Mo or a compound. In all 26 whole reactions that were checked against tabulated enthalpies (of metal halides, carbonyls and RuO₄), all four methods put the way from the gaseous precursor to the film too far uphill, by a mean 1.6 to 1.9 eV a molecule (47% to 57% of the mean size). Their spread doesn't show this error, and how it's shared among the steps is unknown."], "members": [{"member": "Ru(0001)", "rev-vdW-DF2": -0.31, "r²SCAN+rVV10": -0.4, "optB88-vdW": -0.29, "RPBE": -0.49}, {"member": "Ru(10-15)", "note": "Ru(CH3C(CH)CHC(CH2)CH3)(EtCp)* has a ring that lies on the slab, and holds its Ru by only one carbon, so it's well on the way to splitting. Ru(EtCp)* has a ring that lies on the slab, and holds its Ru by only one carbon, so it's well on the way to splitting.", "rev-vdW-DF2": -0.65, "r²SCAN+rVV10": -0.86, "optB88-vdW": -0.46, "RPBE": -0.36}], "agreement": {"margin": 0.05, "all methods but RPBE": {"on_each_member's_sign": {"agree": 2, "disagree": 0}, "on_each_pair's_order": {"agree": 1, "disagree": 0}}, "all methods": {"on_each_member's_sign": {"agree": 2, "disagree": 0}, "on_each_pair's_order": {"agree": 0, "disagree": 1}}, "r²SCAN+rVV10 against rev-vdW-DF2": {"on_each_member's_sign": {"agree": 2, "disagree": 0}, "on_each_pair's_order": {"agree": 1, "disagree": 0}, "mean_difference": -0.15, "mean_absolute_difference_as_percent_of_the_mean_size": 31.2, "mean_absolute_difference_in_changes_between_members_as_percent_of_their_mean_size": 35.3}, "optB88-vdW against rev-vdW-DF2": {"on_each_member's_sign": {"agree": 2, "disagree": 0}, "on_each_pair's_order": {"agree": 1, "disagree": 0}, "mean_difference": 0.105, "mean_absolute_difference_as_percent_of_the_mean_size": 21.9, "mean_absolute_difference_in_changes_between_members_as_percent_of_their_mean_size": 50.0}, "RPBE against rev-vdW-DF2": {"on_each_member's_sign": {"agree": 2, "disagree": 0}, "on_each_pair's_order": {"agree": 0, "disagree": 1}, "mean_difference": 0.055, "mean_absolute_difference_as_percent_of_the_mean_size": 49.0, "mean_absolute_difference_in_changes_between_members_as_percent_of_their_mean_size": 138.2}}}, {"quantity": "the barrier, as the rise from the reactants to the highest of them, the top and the products, in eV", "methods_and_checks": ["Plane-wave PAW DFT. rev-vdW-DF2 made the structures and vibrations, from starts that learned potentials proposed, and r²SCAN+rVV10, optB88-vdW and RPBE are single points on those structures. optB88-vdW is close kin to rev-vdW-DF2, so their agreement shows little, and RPBE has no dispersion, so it binds large fragments too weakly. A star marks what is adsorbed. Each fragment is alone in its cell on a clean face, where a film that grows is crowded and rough. Energies are electronic, with no zero-point energy unless they say so. Against 15 barriers of small molecules on Ru, Rh, Ir and NiAl, derived from measurements (three are those of functionals that match molecular beams, one of them RPBE), the mean absolute error was 0.41 eV (46% of the mean size) in rev-vdW-DF2, 0.50 (55%) in r²SCAN+rVV10, 0.35 (39%) in optB88-vdW and 0.16 (18%) in RPBE. On average rev-vdW-DF2 put the 7 from the gas 0.56 eV (77%) too low, the 5 splittings on the surface 0.29 eV (31%) too low and the 3 recombinations 0.28 eV (22%) too high. In rev-vdW-DF2, 29 differences between them of over 0.2 eV (0.87 on average) were 58% off, and 86% had the right sign. So rev-vdW-DF2 missed our pass mark (0.2 eV and 25%, with differences under 50% off and 85% right in sign). RPBE met it. Trends between faces are barely tested. No measured case had a halogen, a precursor or a large ligand, or was on Mo or a silicide. In all 26 whole reactions that were checked against tabulated enthalpies (of metal halides, carbonyls and RuO₄), all four methods put the way from the gaseous precursor to the film too far uphill, by a mean 1.6 to 1.9 eV a molecule (47% to 57% of the mean size). Their spread doesn't show this error, and how it's shared among the steps is unknown."], "members": [{"member": "Ru(0001)", "rev-vdW-DF2": 0.37, "r²SCAN+rVV10": 0.34, "optB88-vdW": 0.43, "RPBE": 0.33}, {"member": "Ru(10-15)", "note": "On the lowest proposed path DFT found no saddle, and its start relaxed straight to the products. Ru(CH3C(CH)CHC(CH2)CH3)(EtCp)* has a ring that lies on the slab, and holds its Ru by only one carbon, so it's well on the way to splitting. Ru(EtCp)* has a ring that lies on the slab, and holds its Ru by only one carbon, so it's well on the way to splitting. ", "rev-vdW-DF2": 1.08, "r²SCAN+rVV10": 1.1, "optB88-vdW": 1.21, "RPBE": 1.51}], "agreement": {"margin": 0.05, "all methods but RPBE": {"on_each_member's_sign": {"agree": 2, "disagree": 0}, "on_each_pair's_order": {"agree": 1, "disagree": 0}}, "all methods": {"on_each_member's_sign": {"agree": 2, "disagree": 0}, "on_each_pair's_order": {"agree": 1, "disagree": 0}}, "r²SCAN+rVV10 against rev-vdW-DF2": {"on_each_member's_sign": {"agree": 2, "disagree": 0}, "on_each_pair's_order": {"agree": 1, "disagree": 0}, "mean_difference": -0.005, "mean_absolute_difference_as_percent_of_the_mean_size": 3.4, "mean_absolute_difference_in_changes_between_members_as_percent_of_their_mean_size": 7.0}, "optB88-vdW against rev-vdW-DF2": {"on_each_member's_sign": {"agree": 2, "disagree": 0}, "on_each_pair's_order": {"agree": 1, "disagree": 0}, "mean_difference": 0.095, "mean_absolute_difference_as_percent_of_the_mean_size": 13.1, "mean_absolute_difference_in_changes_between_members_as_percent_of_their_mean_size": 9.9}, "RPBE against rev-vdW-DF2": {"on_each_member's_sign": {"agree": 2, "disagree": 0}, "on_each_pair's_order": {"agree": 1, "disagree": 0}, "mean_difference": 0.195, "mean_absolute_difference_as_percent_of_the_mean_size": 32.4, "mean_absolute_difference_in_changes_between_members_as_percent_of_their_mean_size": 66.2}}}]}